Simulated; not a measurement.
{"formula": "Ba4FePu3O12", "space_group": "P-1", "property": "relaxed structure and formation energy", "method": {"name": "r²SCAN+U (U = 2.5 eV on Fe and 1 eV on Pu)", "program": "dft", "known_error": "On 18 oxides and halides of Np and Pu in our tests, each left out of the fit of its elements' energies, it missed measured formation enthalpies by 0.04 eV per atom on average, but, partly against estimated enthalpies, it put some halides 0.05 to 0.27 too low."}, "notes": ["A learned potential took the relaxation's first steps, and DFT finished it. No distortion of lower symmetry was looked for, except any that an order of spins or orbitals brings, so the crystal may be unstable against one.", "The values with spin–orbit coupling rest on a further run, with no atom moved and the spins started along c. All the others leave it out.", "The hull is built from a list of measured and predicted phases of these elements, in the same method. Most of those were relaxed by a learned potential and then loosely by DFT, which in a few left the potential's cell as it was.", "The energies of the metals with a U, and of O₂, F₂ and Cl₂, each have a shift that is fitted to measured formation enthalpies.", "The density takes Pu's mass number as 244.", "A label such as Ba1 counts that element's sites, in the structure's order.", "The crystal's structure is within 0.1 Å of space group C2/m.", "The formation energy is relative to bcc Ba, Fe's fitted energy, Pu's fitted energy and O₂'s fitted energy.", "Our list of phases has no other structure of this formula, so none was compared.", "The moments on plutonium are the spins alone, without the orbital moment, which opposes the spin and is usually as large or larger. The real moments on plutonium, and their order, may be quite different, or they may vanish.", "Plutonium has no stable isotope, so this crystal is radioactive.", "The formation energy isn't corrected for spin–orbit coupling.", "In our tests on oxides, the gap in r²SCAN with a U missed measured ones by 0.5 eV on average, and was about as often too wide as too narrow.", "r²SCAN+U can choose the wrong magnetic order, or give one to a crystal that really has none.", "With a U, an order of the d orbitals can distort a crystal far more than it really does."], "caution": "Some of these results are doubtful; see the notes after them.", "structure": {"cell": {"a": 7.426, "b": 7.441, "c": 7.451, "alpha": 109.72, "beta": 109.88, "gamma": 108.7}, "sites": [["Ba", "1a", 0, 0, 0], ["Ba", "1e", 0.5, 0.5, 0], ["Ba", "1f", 0.5, 0, 0.5], ["Ba", "1g", 0, 0.5, 0.5], ["Fe", "1b", 0, 0, 0.5], ["Pu", "1c", 0, 0.5, 0], ["Pu", "1d", 0.5, 0, 0], ["Pu", "1h", 0.5, 0.5, 0.5], ["O", "2i", 0.0288, 0.2513, 0.7834], ["O", "2i", 0.237, 0.9679, 0.7085], ["O", "2i", 0.2418, 0.5367, 0.2838], ["O", "2i", 0.2445, 0.2426, 0.5015], ["O", "2i", 0.2505, 0.7434, 0.0016], ["O", "2i", 0.4585, 0.251, 0.2075]], "relaxed_in": "r²SCAN+U (U = 2.5 eV on Fe and 1 eV on Pu)", "before_relaxation": {"source": "a calculated one from the Alexandria database", "space_group": "Im-3m", "cell": {"a": 8.631}, "sites": [["Ba", "8c", 0.25, 0.25, 0.25], ["Fe", "2a", 0, 0, 0], ["Pu", "6b", 0, 0.5, 0.5], ["O", "12d", 0.25, 0, 0.5], ["O", "12e", 0.2448, 0, 0]]}}, "values": {"formation_energy_eV_per_atom": -3.07, "energy_above_hull_meV_per_atom": 48, "band_gap_eV": 1.06, "density_g_per_cm3": 8.0, "volume_Å3_per_atom": 15.87, "magnetic_order": "ferrimagnetic", "kind_of_order_is_decided_in_this_method": false, "net_moment_μB_per_formula_unit": 8.0, "band_gap_with_spin_orbit_eV": 1.01, "dimensions_of_bonding": 3, "is_polar": false, "nearest_neighbours_Å": {"Fe–O": 2.06, "Pu–O": 2.12, "Ba–O": 2.79}, "neighbours": {"Ba1, Ba2, Ba3 and Ba4": "12 O at 2.79 to 3.32 Å [BaO₁₂ cuboctahedron]", "Fe": "6 O (2 at 2.06, 2 at 2.10 and 2 at 2.18 Å) [FeO₆ octahedron]", "Pu1": "6 O (2 at 2.12 and 4 at 2.13 Å) [PuO₆ octahedron]", "Pu2 and Pu3": "6 O at 2.17 to 2.25 Å [PuO₆ octahedron]", "O1, O2 and O4": "1 Pu at 2.13 to 2.25 Å, 1 Fe at 2.06 to 2.18 Å and 4 Ba at 2.86 to 3.25 Å", "O3 and O6": "2 Pu at 2.12 to 2.21 Å (161 to 162° apart) and 4 Ba (2 at 2.79 to 2.84 and 2 at 3.28 to 3.32 Å)", "O5": "2 Pu at 2.13 and 2.20 Å (178° apart) and 4 Ba at 2.98 to 3.06 Å"}, "shortest_distances_of_other_pairs_Å": {"Ba–Fe": 3.71, "Ba–Pu": 3.71}, "lowest_mixture_of_other_formulas": [{"formula": "BaPuO3", "space_group": "Pnma", "share_of_atoms": 0.5, "formation_energy_eV_per_atom": -3.381, "structure_is_from": "the Materials Project"}, {"formula": "Ba2FePuO6", "space_group": "Fm-3m", "share_of_atoms": 0.5, "formation_energy_eV_per_atom": -2.854, "structure_is_by_analogy": true}], "energy_above_that_mixture_meV_per_atom": 48}, "notes_on_the_results": {"notes": ["The crystal's relaxation began in space group Im-3m with 20 atoms in the primitive cell, and didn't keep that symmetry.", "Through its 12 O, each Ba shares faces with 6 Ba, 2 Fe and 6 Pu, and corners with 12 Ba. Through its 6 O, Fe shares faces with 8 Ba, and corners with 6 Pu. Through its 6 O, each Pu shares faces with 8 Ba, and corners with 2 Fe and 4 Pu (Pu–O–Pu 161 to 178°).", "The magnetic order is undecided, since the lowest states are too close to rank with confidence.", "Occupations of the d and f shells' natural orbitals, out of 1 for each spin, with U = 2.5 eV on Fe and 1 eV on Pu: Fe, majority 1.00 × 3, 0.99, 0.98 and minority 0.29, 0.23, 0.10, 0.09, 0.07; Pu3, majority 0.99 × 3, 0.97, 0.19, 0.18, 0.14 and minority 0.13, 0.12, 0.10, 0.05 × 2, 0.04, 0.00; Pu1, majority 0.99 × 3, 0.38, 0.34, 0.28, 0.03 and minority 0.21, 0.20, 0.18, 0.08 × 2, 0.07, 0.00; Pu2, majority 0.99 × 3, 0.98, 0.19, 0.16, 0.11 and minority 0.14, 0.12, 0.11, 0.05 × 3, 0.00. These 5f orbitals are found without spin–orbit coupling, which would mix them, so the real states are combinations of them.", "The electrons with a U may settle in several states, and this is the lowest that a search found in this cell. The orbitals with a U have less symmetry than the starting structure, and the atoms were free to follow.", "Whether the band gap is direct is left open, since the calculated cell is nearly 2 copies of a smaller one, whose bands it folds together."]}, "run_times": {"relaxation_and_ground_state": ["The learned potential PET-OMat, first guess at the structure, which DFT may not use (20 atoms): 10 s on 4 vCPUs (AMD EPYC).", "r²SCAN+U single point, 4 runs (20 atoms, 3×3×3 k-mesh, spin-polarised): 29 s to 2.6 min each on 4 vCPUs (Intel Xeon), summing to 7.8 min.", "r²SCAN+U single point, 29 runs (spin-polarised): from 24 s (20 atoms, 3×3×3 k-mesh, light settings) to 12 min (80 atoms, 16 k-points, light settings) on 16 vCPUs, summing to 2.1 h.", "r²SCAN+U search for the lowest filling of the orbitals, 4 runs (20 atoms, spin-polarised, light settings): from 2.2 min to 20 min (both of those: 8 k-points) on 4 vCPUs (Intel Xeon), summing to 47 min.", "r²SCAN+U relaxation, 7 runs (spin-polarised): from 8.2 min (20 atoms, 4×4×4 k-mesh, 13 steps) to 49 min (20 atoms, 3×3×3 k-mesh, 23 steps) on 16 vCPUs, summing to 2.4 h.", "r²SCAN+U relaxation (20 atoms, 5×5×5 k-mesh, spin-polarised, 2 steps): 20 min on 32 vCPUs (Intel Xeon).", "r²SCAN+U relaxation, with its SCF unconverged, 3 runs (20 atoms, spin-polarised): from 4.4 min (3×3×3 k-mesh, 3 steps) to 23 min (5×5×5 k-mesh, 3 steps) on 16 vCPUs (Intel Xeon), summing to 33 min.", "r²SCAN+U single point with band energies, 4 runs (20 atoms, spin-polarised): from 50 s (3×3×3 k-mesh, bands at 18 k-points) to 3.8 min (5×5×5 k-mesh, bands at 15 k-points) on 16 vCPUs (Intel Xeon), summing to 9.4 min.", "r²SCAN+U+SOC single point with band energies (20 atoms, 3×3×3 k-mesh, bands at 18 k-points): 23 min on 16 vCPUs (Intel Xeon).", "Together these used 102 vCPU-hours."]}}